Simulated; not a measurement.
{"formula": "Ir2VSi", "space_group": "P4/mmm", "property": "orbital make-up of the electronic states", "method": {"name": "r²SCAN, with Löwdin's projections of the states", "program": "our DFT code", "known_error": "In our tests on 61 crystals, our DFT code and VASP agreed within 0.05 eV on a centre and 1 point on a share nine times in ten, but another choice of orbitals often changes a share by 10 to 60% of itself, and typically moves a centre by 0.1 eV, or by 0.3 for an early metal's d and 0.7 for a metal's p."}, "notes": ["Our DFT code projects the states on free atoms' orbitals, made orthogonal by Löwdin's method, and our own script averages over energy, so counts and shares are approximate.", "A shell's centre is the mean energy of the middle 80% of its filled states, over all its element's atoms, and its marks are the means around their 10% and 90% points. Its count includes its share of the bonds, so a formally empty shell has one too.", "Energies are from the Fermi level, and states are counted down to −12 eV, or −17 for V 3d and Si 3p. A shell may have gaps between its marks, so its centre is a mean and needn't be a level. Weight in a distant band can pull a mark far out, and the centre too.", "Densities of states are of both spins, and are converged to about 5%, except beside narrow peaks and in dips. Those at the Fermi level are averaged over about 0.1 eV, so beside a steep edge they take in its tail.", "The rest of the states lies in shells that aren't named, such as most elements' outer s, or in no orbital, as between the atoms. Most metals' empty p shells aren't projected on, so their neighbours' counts and shares take in part of that weight.", "These states are calculated without spin–orbit coupling, which would split Ir 5d.", "The remaining notes are on the crystal's structure and ground state.", "r²SCAN can give a metal moments that are too large, or that the real one lacks, and can choose the wrong order."], "caution": "The crystal's structure or ground state is in some doubt; see the notes after the results.", "values": {"filled_shells": {"Ir 5d": {"electrons_per_atom": 8.0, "centre_eV": -3.92, "lower_mark_eV": -6.9, "upper_mark_eV": -1.6}, "V 3d": {"electrons_per_atom": 3.8, "centre_eV": -1.88, "lower_mark_eV": -4.6, "upper_mark_eV": -0.3}, "Si 3p": {"electrons_per_atom": 2.8, "centre_eV": -6.26, "lower_mark_eV": -10.3, "upper_mark_eV": -1.9}}, "states_at_the_fermi_level_per_eV_per_atom": 0.36, "mean_states_per_eV_per_atom_in_ranges_from_the_fermi_level": {"−1.5 to 0 eV": 0.63, "−0.3 to 0 eV": 0.45, "0 to 0.3 eV": 0.25, "0 to 1.5 eV": 0.66}, "shares_at_the_fermi_level_percent": {"V 3d": 61, "Ir 5d": 27, "Si 3p": 4, "the rest": 8}, "states_at_the_fermi_level_per_eV_per_atom_of_its_element": {"Ir 5d": 0.19, "V 3d": 0.87, "Si 3p": 0.063}}, "structure": {"cell": {"a": 2.814, "c": 6.806}, "sites": [["Ir", "2g", 0, 0, 0.2823], ["V", "1c", 0.5, 0.5, 0], ["Si", "1d", 0.5, 0.5, 0.5]], "relaxed_in": "r²SCAN", "starting_structure": "a calculated one from the Alexandria database"}, "ground_state": {"method": "r²SCAN", "program": "our DFT code", "energy_above_hull_meV_per_atom": 74, "magnetic_order": "antiferromagnetic"}, "notes_on_the_results": {"notes": ["Within 1.5 eV of the Fermi level the density of states, per eV and atom and averaged over about 0.1 eV, is highest (1.40) at +1.10 eV. Within 1.5 eV of the Fermi level it is lowest (0.25) at +0.20 eV.", "The remaining notes are on the crystal's structure and ground state.", "In its magnetic order, a distortion strains the crystal by up to 0.2%, which is averaged out in the structure that is given."]}, "run_times": {"this_property": ["Our DFT code, r²SCAN single point with density of states (8 atoms, 637 k-points, 3,887-point k-mesh for the density of states, spin-polarised): 57 s on 16 vCPUs (Intel Xeon)."]}}